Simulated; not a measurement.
{"formula": "CdGaF5·7H2O", "space_group": "P-1", "property": "effective masses", "method": {"name": "r²SCAN+rVV10 without spin–orbit coupling or phonons, as the bare bands' conductivity masses, averaged over each edge's carriers at 300 K", "program": "The DFT code and BoltzTraP2 26.3.1"}, "notes": ["A carrier's mass is the harmonic mean over directions.", "The distance to the next band is the least at one k-point, among the states within 0.1 eV of the edge.", "A density-of-states mass gives the effective density of states at 300 K, and can lie under the conductivity mass where a band isn't parabolic.", "Values are capped at 50 mₑ. A heavier mass is only rough, and the interpolation's noise can make it far too light.", "The remaining notes are on the crystal's structure and ground state.", "In a crystal of molecules, the gap in r²SCAN+rVV10 was typically 35 to 45% narrower than by G₀W₀ in our tests."], "caution": "Some of these results are doubtful; see the notes after them.", "structure": {"cell": {"a": 5.809, "b": 9.279, "c": 9.827, "alpha": 106.4, "beta": 101.6, "gamma": 95.22}, "sites": [["Cd", "2i", 0.0857, 0.3236, 0.254], ["Ga", "2i", 0.4504, 0.1785, 0.7543], ["O", "2i", 0.0222, 0.7562, 0.5613], ["O", "2i", 0.1216, 0.9012, 0.894], ["O", "2i", 0.1529, 0.392, 0.0621], ["O", "2i", 0.2686, 0.5392, 0.4352], ["O", "2i", 0.2761, 0.5885, 0.7947], ["O", "2i", 0.2641, 0.8266, 0.3286], ["O", "2i", 0.4319, 0.23, 0.2961], ["H", "2i", 0.1155, 0.8572, 0.5839], ["H", "2i", 0.1218, 0.2524, 0.5148], ["H", "2i", 0.1085, 0.8294, 0.2677], ["H", "2i", 0.137, 0.9963, 0.8709], ["H", "2i", 0.1779, 0.316, 0.977], ["H", "2i", 0.1813, 0.6213, 0.4741], ["H", "2i", 0.2433, 0.4899, 0.071], ["H", "2i", 0.2402, 0.9166, 0.9852], ["H", "2i", 0.2878, 0.9067, 0.423], ["H", "2i", 0.2985, 0.4837, 0.7484], ["H", "2i", 0.3306, 0.6103, 0.9009], ["H", "2i", 0.412, 0.5907, 0.422], ["H", "2i", 0.4287, 0.1241, 0.2381], ["H", "2i", 0.4538, 0.7089, 0.7347], ["F", "2i", 0.1635, 0.1699, 0.8222], ["F", "2i", 0.289, 0.0159, 0.5869], ["F", "2i", 0.3524, 0.3175, 0.6525], ["F", "2i", 0.4077, 0.6523, 0.0829], ["F", "2i", 0.4345, 0.9509, 0.1419]], "relaxed_in": "r²SCAN+rVV10", "starting_structure": "a measured one from the Crystallography Open Database"}, "values": {"electron_mass_mₑ": 0.52, "electron_masses_by_direction_mₑ": {"at 19° from the normal to the ab plane": 0.51, "at 17° from [11−1]": 0.52, "at 16° from [1−10]": 0.53}, "electron_density_of_states_mass_mₑ": 0.52, "effective_density_of_conduction_states_at_300_K_per_cm3": 9.3e+18, "conduction_bottom_at": "Γ", "distance_to_the_next_conduction_band_eV": 1.68, "hole_mass_mₑ": 23, "hole_masses_by_direction_mₑ": {"at 30° from [1−11]": 12, "at 14° from [011]": 29, "at 19° from [11−1]": "over 50"}, "hole_density_of_states_mass_mₑ": 16, "effective_density_of_valence_states_at_300_K_per_cm3": 1.6e+21, "valence_top_at": "Γ", "distance_to_the_next_valence_band_eV": 0.01}, "ground_state": {"method": "r²SCAN+rVV10", "program": "dft", "energy_above_hull_meV_per_atom": 0, "magnetic_order": "none"}, "notes_on_the_results": {"notes": ["Holes, whose edge lies at Γ: 12.2 mₑ at 30° from [1−11], 29.4 at 14° from [011] and 74 at 19° from [11−1], with a harmonic mean of 23.1. Their density-of-states mass, with all bands and valleys, is 15.9 mₑ. At the edge's own wavevector, the next band lies 0.10 eV lower. Among the states within 0.1 eV of the edge, that vertical distance falls to about 0.01 eV."], "on_the_method": {"known_error": "We have no test on crystals of molecules or on bands as narrow as its holes', whose masses depend strongly on the functional, and whose real carriers often hop as small polarons."}}, "run_times": {"this_property": ["r²SCAN+rVV10 single point with band energies, 6 runs (56 atoms, 24 k-points): from 9 s (bands at 1 k-point) to 80 s (bands at 320 k-points) on 16 vCPUs, summing to 4.1 min.", "BoltzTraP2, band interpolation and Boltzmann transport (56 atoms, 7 bands, 579 irreducible k-points): 5 s on 4 vCPUs (AMD EPYC).", "Together these used 66 vCPU-minutes."]}}